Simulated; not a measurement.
{"reaction": "[Cu(CN)₂(H₂O)₂]⁻ + CN⁻ ⇌ [Cu(CN)₃]²⁻ + 2 H₂O", "what": "Binding of CN⁻, to give Cu(I) with 3 × cyanide, at a net charge of −2", "ligand": {"name": "cyanide", "as_a_neutral_molecule": "HCN", "SMILES_without_its_movable_protons,_and_with_its_donors_numbered": "[C-:1]#[N:2]"}, "about": "An equilibrium in water at 25 °C and infinite dilution, of the sort that decides what wet etches, cleans and polishes dissolve and keep in solution. A complex here has one central atom, and is given in its lowest form found, with whatever number of bound waters that has. Ions and ligands are crossed to fill series, so many of these species would really precipitate, polymerise or react further, or form too slowly to be seen, and none of that is considered.", "series": ["Binding of CN⁻, to give M(I) with 3 × cyanide, at a net charge of −2", "Binding of L, with a charge of −1, to give Cu(I) with 3 × L, at a net charge of −2", "Binding of CN⁻, to give Cu(I) with n × cyanide, at a net charge of +1 − n"], "method": {"solvent": "There are two models of the water, both inside a continuum. The fuller one gives each solute 12 explicit outer waters, beyond any that are bound to its centre. The other has no outer waters. The continuum has no hydrogen bonds, and hydrates small or highly charged ions too weakly, so without outer waters a reaction that neutralises charge is often too favourable by many powers of ten.", "structures": "The learned potential OrbMol-v2, with a cheap continuum and corrections from DFT, searched the number of bound waters, the donors, the protons' places, the shape and the conformation. The lowest forms were then relaxed in B3LYP-D4 by PySCF, in C-PCM water with SMD's radii, with def2-SVP on H to F, def2-TZVP on heavier atoms (less the main groups' f functions), and diffuse functions on N, chalcogens and halogens. They were ranked by their free energy in ωB97M-V, the main method, less 8 kJ/mol for each bound water, which is our estimate of its gain from outer waters. The lowest was given outer waters, as were any close second and any likely form with one or two more bound waters, which may last only among outer ones. The lowest of those was then taken, by that method and the potential's vibrations, or by DFT's own where those were in doubt. It's used in every method. The model with no outer waters uses the form from which that cluster was begun, which needn't be its own lowest. Except under its clusters, a species is described below as it is with no outer waters.", "outer_waters": "The learned potential searched about 250 arrangements of the outer waters on that form, and B3LYP-D4 relaxed the whole of the likeliest cluster in which the solute keeps its protons and ligands. Its vibrations are from one-sided differences of DFT's forces, less the potential's estimate of their anharmonic error. A solute X has the chemical potential of X(H₂O)₁₂, less that of (H₂O)₁₂ at a twelfth of the liquid's concentration. One minimum so stands for the liquid's many arrangements. Bound waters may come off as it relaxes, which leaves more than 12 outer ones, and those further ones are subtracted at water's own chemical potential. The solute's conformation isn't searched again among the waters, so it may keep an inner hydrogen bond that they would really open. A free ligand, or an ion with only water's ligands, usually has the mean of two or three independent searches. Any CCSD(T) value with outer waters is ωB97M-V's, plus what CCSD(T) changes in the reaction without them, in which each proton is for this counted as H₃O⁺ less H₂O. There is none if a species has another form among the waters.", "free_energies": "All methods share the terms for nuclear motion: a rigid rotor with B3LYP-D4's unscaled harmonic vibrations, from differences of its forces, with Grimme's free-rotor entropy for modes under about 100 cm⁻¹. Small imaginary wavenumbers, which waters' nearly free turns often give, count as real. The terms include the spin's multiplicity and the symmetry number, which for a complex and its clusters is that of its donors on the nearest ideal polyhedron, halved if it's chiral and its ligand isn't. A linear complex has the whole molecule's, if that is larger. Other forms, conformers and orbital degeneracy aren't counted. Solutes are at 1 mol/L, and water is the pure liquid.", "energies": "Final energies are single points by PySCF, in the def2-TZVPD basis with density fitting, in SMD's continuum of water at 25 °C, with SMD18's radii for Br and I and at least 2 Å for each metal. Elements past Kr have def2's scalar-relativistic core potentials, and there is no other relativity, no spin–orbit coupling and no counterpoise correction. The second continuum is C-PCM, with 1.2 times the van der Waals radii (1.32 Å for H, and at least 2.4 Å for metals) and no surface tensions. The values in a vacuum are on the same structures. There most ions with two or more negative charges don't bind their last electrons, which only the basis holds in. CCSD(T) is a composite estimate of its basis limit in a vacuum, with ωB97M-V's solvation energy added: Hartree–Fock in quadruple zeta, MP2's correlation extrapolated from triple and quadruple zeta (both by PySCF), and Psi4's DLPNO-CCSD(T) less its local MP2 in triple zeta, with its normal cut-offs, but for a tight one on pairs and looser ones on triples. The bases are jun-cc-pV(n+d)Z for H, B to F and Al to Cl, cc-pwCVnZ for the d block, and aug-cc-pwCVnZ less its highest diffuse shell for the heavier p block, with core potentials from Cu on. The d block's outer cores and the heavier p block's d shells are correlated, and other cores are frozen. On 14 small reactions of ours, the local approximation was 0.014 eV (0.6% of their mean size) from canonical CCSD(T) on average, and at most 0.04 eV (3%), and bound every complex a little too weakly.", "water": "With outer waters, a water molecule's chemical potential is the step from (H₂O)₁₂ to (H₂O)₁₃, by the means of about 16 searches of each. Without them, it's that of one molecule in the continuum, at 55.34 mol/L.", "properties": "Charges, spins and Wiberg's bond orders are of ωB97M-V's orbitals in SMD, in intrinsic atomic orbitals that are built on the free atoms' Hartree–Fock orbitals. The frontier levels are that calculation's too, where the lowest empty one is often a diffuse state, and the dipole is about the centre of mass.", "tests": "Of 464 species that were searched again with twice the starts, 13 came out over 14 kJ/mol lower with outer waters, which is 2.5 powers of ten in a constant, and 13 as much higher. The largest fall was 25 kJ/mol. Of 925 searches of outer waters on ions that had several, 1 ended over 25 kJ/mol above their middle one, or the lower of two. Such a stray is left out, but wouldn't be noticed in a complex with a ligand, which nearly always has only one. In 189 reactions with no outer waters, ωB97M-V/def2-QZVPPD was 2.9 kJ/mol from the main method on average (4.2% of their free energies' mean size). In 189 reactions with no outer waters, ωB97M-V by Psi4 was 0.9 kJ/mol from the main method on average (1.3% of their free energies' mean size).", "runs": "The runs below include those on rival forms, whose warnings needn't apply to the forms that are used."}, "results": [{"model": "with 12 outer waters", "equation": "[Cu(CN)₂(H₂O)₂]⁻ + CN⁻ ⇌ [Cu(CN)₃]²⁻ + 2 H₂O", "known_error": "Against 553 binding constants that were measured, or follow from measured constants, ωB97M-V's values with 12 outer waters were 2.5 powers of ten off on average (50% of their mean size), with a mean error of +1.8. The other methods' average misses were: PBE0-D3(BJ) 3.3, r²SCAN-D4 2.9, CCSD(T) 2.5 (on 131). Between like-charged cases that differ only in the ion or the ligand, the 2741 changes were off by 67% of their measured mean size, and 92% of the 1754 of a power of ten or more had the right sign. Within one oxidation state, the 2708 changes were off by 67% of their measured mean size, and 92% of the 1736 of a power of ten or more had the right sign. The check of ωB97M-V, whose marks were 2 powers of ten, 50% and 85%, was missed. For the 270 with a ligand that we class, like this one, as binding by one donor, the mean error was +0.3, with a standard deviation of 1.9. For the 12 with this case's charges, the mean error was −0.8, with a standard deviation of 2.0. For the 5 with this ion, the mean error was −1.1, with a standard deviation of 1.3. For the 3 with this ligand, the mean error was +0.3.", "scatter": "Independent searches of one solute's outer waters scatter by about 6 kJ/mol, which here is a standard deviation of about 1.5 in the value.", "log₁₀ K of binding": {"ωB97M-V": 4.4, "PBE0-D3(BJ)": 5.4, "r²SCAN-D4": 5.7}, "agreement": "The 3 methods agree in sign, and span 1.3, or 30% of ωB97M-V's value. They share the structures and the model of the water, whose errors aren't in that spread."}, {"model": "with no outer waters", "equation": "[Cu(CN)₂(H₂O)]⁻ + CN⁻ ⇌ [Cu(CN)₃]²⁻ + H₂O", "known_error": "Against 553 binding constants that were measured, or follow from measured constants, ωB97M-V's values with no outer waters were 9.3 powers of ten off on average (185% of their mean size), with a mean error of +9.3. The other methods' average misses were: PBE0-D3(BJ) 10.0, r²SCAN-D4 10.1, LC-ωPBE-D3(BJ) 10.4, CCSD(T) 9.1 (on 188). Between like-charged cases that differ only in the ion or the ligand, the 2741 changes were off by 121% of their measured mean size, and 93% of the 1754 of a power of ten or more had the right sign. Within one oxidation state, the 2708 changes were off by 120% of their measured mean size, and 93% of the 1736 of a power of ten or more had the right sign. The check of ωB97M-V, whose marks were 2 powers of ten, 50% and 85%, was missed. For the 270 with a ligand that we class, like this one, as binding by one donor, the mean error was +6.9, with a standard deviation of 5.1. For the 12 with this case's charges, the mean error was +3.5, with a standard deviation of 5.4. For the 5 with this ion, the mean error was +1.9, with a standard deviation of 2.8. For the 3 with this ligand, the mean error was +0.2.", "log₁₀ K of binding": {"ωB97M-V": 6.6, "PBE0-D3(BJ)": 8.0, "r²SCAN-D4": 9.4, "LC-ωPBE-D3(BJ)": 9.1, "CCSD(T)": 6.6}, "agreement": "The 5 methods agree in sign, and span 2.8, or 42% of ωB97M-V's value. They share the structures and the model of the water, whose errors aren't in that spread.", "in_another_continuum": {"ωB97M-V in C-PCM": 5.3}}], "free_energy's_parts_kJ_per_mol": {"ωB97M-V energy in a vacuum": 183.7, "ωB97M-V SMD solvation": -238.0, "B3LYP-D4 nuclear motion, with spin and symmetry": 16.9, "total with no outer waters": -37.4, "ωB97M-V change to the model with outer waters": 12.6, "total with 12 outer waters": -24.9}, "species": [{"species": "[Cu(CN)₂(H₂O)]⁻", "spin": "singlet", "coordination_number": 3, "shape": "T-shaped", "opposite_each_other": ["C of CN and C of CN"], "bonds_to_the_centre": [{"donor": "C of CN", "B3LYP-D4_lengths_Å": [1.908, 1.909], "ωB97M-V_bond_orders": [0.41, 0.41]}, {"donor": "H₂O", "B3LYP-D4_lengths_Å": [2.441], "ωB97M-V_bond_orders": ["under 0.03"]}], "ωB97M-V_charges_e": {"Cu": 0.6, "CN, on average": -0.81, "H₂O": 0.03}, "most_positive_proton": {"on": "O", "ωB97M-V_charge_e": 0.419, "B3LYP-D4_bond_length_Å": 0.97}, "ωB97M-V_levels_eV": {"highest filled": -8.971, "lowest empty": 1.038}, "ωB97M-V_dipole_D": 6.51, "ωB97M-V_SMD_solvation_energy_kJ_per_mol": -223.1, "CCSD_T1_diagnostic": 0.0185, "B3LYP-D4_zero_point_energy_kJ_per_mol": 99.2, "symmetry_number": 2, "searched": {"relaxations by the learned potential": 528, "constitutions ranked by DFT": 27, "forms that DFT began to relax": 7}, "other_forms": [{"form": "[Cu(CN)₂]⁻", "spin": "singlet", "shape": "linear", "donors": {"C of CN": 2}, "free_energy_above_it_with_no_outer_waters_kJ_per_mol": {"ωB97M-V": -5.9, "PBE0-D3(BJ)": -7.0, "r²SCAN-D4": 0.1, "LC-ωPBE-D3(BJ)": -7.1}}, {"form": "[Cu(CN)₂(H₂O)₂]⁻", "spin": "singlet", "shape": "seesaw", "donors": {"C of CN": 2, "H₂O": 2}, "free_energy_above_it_with_no_outer_waters_kJ_per_mol": {"ωB97M-V": 12.3, "PBE0-D3(BJ)": 13.6, "r²SCAN-D4": 7.2, "LC-ωPBE-D3(BJ)": 13.9}}], "forms_compared_with_outer_waters": {"about": "Each is from its own search, and as DFT left it. Their free energies are by ωB97M-V and B3LYP-D4's vibrations, since the learned potential's were in doubt here.", "forms": [{"form": "[Cu(CN)₂(H₂O)₂]⁻", "spin": "singlet", "shape": "seesaw", "donors": {"C of CN": 2, "H₂O": 2}, "free_energy_kJ_per_mol": 0}, {"form": "[Cu(CN)₂(H₂O)]⁻", "spin": "singlet", "shape": "T-shaped", "donors": {"C of CN": 2, "H₂O": 1}, "free_energy_kJ_per_mol": 5}, {"form": "[Cu(CN)₂]⁻", "spin": "singlet", "shape": "linear", "donors": {"C of CN": 2}, "free_energy_kJ_per_mol": 18}]}, "its_clusters_with_outer_waters": [{"its_form_in_this_cluster": {"form": "[Cu(CN)₂(H₂O)₂]⁻", "spin": "singlet", "shape": "seesaw", "donors": {"C of CN": 2, "H₂O": 2}}, "hydrogen_bonds_given_to_the_outer_waters": 4, "hydrogen_bonds_taken_from_them": 7, "ωB97M-V_charge_on_them_e": -0.14, "B3LYP-D4_bonds_to_the_centre_Å": {"C of CN": [1.921, 1.923], "H₂O": [2.296, 2.532]}, "ωB97M-V_chemical_potential_less_that_with_no_outer_waters_kJ_per_mol": -3.5}]}, {"species": "CN⁻", "spin": "singlet", "ωB97M-V_most_negative_donor's_charge_e": -0.61, "ωB97M-V_levels_eV": {"highest filled": -9.935, "lowest empty": 2.224}, "ωB97M-V_dipole_D": 0.54, "ωB97M-V_SMD_solvation_energy_kJ_per_mol": -266.2, "CCSD_T1_diagnostic": 0.0174, "B3LYP-D4_zero_point_energy_kJ_per_mol": 12.9, "symmetry_number": 1, "searched": {"relaxations by the learned potential": 88, "constitutions ranked by DFT": 1, "forms that DFT began to relax": 4}, "its_clusters_with_outer_waters": [{"hydrogen_bonds_given_to_the_outer_waters": 0, "hydrogen_bonds_taken_from_them": 3, "ωB97M-V_charge_on_them_e": -0.23, "ωB97M-V_chemical_potential_less_that_with_no_outer_waters_kJ_per_mol": -8.0}, {"hydrogen_bonds_given_to_the_outer_waters": 0, "hydrogen_bonds_taken_from_them": 3, "ωB97M-V_charge_on_them_e": -0.22, "ωB97M-V_chemical_potential_less_that_with_no_outer_waters_kJ_per_mol": -2.8}, {"hydrogen_bonds_given_to_the_outer_waters": 0, "hydrogen_bonds_taken_from_them": 5, "ωB97M-V_charge_on_them_e": -0.25, "ωB97M-V_chemical_potential_less_that_with_no_outer_waters_kJ_per_mol": -12.7}]}, {"species": "[Cu(CN)₃]²⁻", "spin": "singlet", "coordination_number": 3, "shape": "trigonal planar", "bonds_to_the_centre": [{"donor": "C of CN", "B3LYP-D4_lengths_Å": [1.971, 1.971, 1.972], "ωB97M-V_bond_orders": [0.31, 0.31, 0.31]}], "ωB97M-V_charges_e": {"Cu": 0.67, "CN, on average": -0.89}, "ωB97M-V_levels_eV": {"highest filled": -8.597, "lowest empty": 1.096}, "ωB97M-V_dipole_D": 0.02, "ωB97M-V_SMD_solvation_energy_kJ_per_mol": -696.5, "CCSD_T1_diagnostic": 0.021, "B3LYP-D4_zero_point_energy_kJ_per_mol": 56.5, "symmetry_number": 6, "searched": {"relaxations by the learned potential": 660, "constitutions ranked by DFT": 23, "forms that DFT began to relax": 5}, "B3LYP-D4_harmonic_wavenumbers_cm⁻¹": "56 58 68 224 226 246 310 311 314 319 368 369 2188 2188 2201", "B3LYP-D4_atoms_Å": "Cu 0.000 0.000 0.000; C -0.253 -0.778 -1.794; N -0.402 -1.239 -2.863; C 0.424 -1.167 1.530; N 0.679 -1.864 2.441; C -0.174 1.946 0.258; N -0.279 3.106 0.411", "its_clusters_with_outer_waters": [{"hydrogen_bonds_given_to_the_outer_waters": 0, "hydrogen_bonds_taken_from_them": 7, "ωB97M-V_charge_on_them_e": -0.38, "B3LYP-D4_bonds_to_the_centre_Å": {"C of CN": [1.956, 1.965, 1.965]}, "ωB97M-V_chemical_potential_less_that_with_no_outer_waters_kJ_per_mol": -7.8}], "the_first_cluster's_B3LYP-D4_atoms_Å": "Cu 0.000 0.000 0.000; C 0.094 -1.619 -1.093; N 0.150 -2.589 -1.751; C -0.045 -0.051 1.964; N -0.084 0.014 3.135; C -0.065 1.802 -0.780; N -0.107 2.909 -1.166; O -2.254 0.171 5.116; H -1.543 0.062 4.451; H -2.432 1.143 5.116; O -2.513 2.943 5.188; H -2.005 3.101 6.013; H -1.853 3.101 4.474; O -0.215 4.738 1.126; H -0.158 4.159 0.337; H 0.630 5.213 1.141; O 1.261 3.149 5.489; H 1.429 2.173 5.533; H 0.697 3.247 4.684; O -0.286 -5.430 -1.631; H 0.570 -5.813 -1.389; H -0.119 -4.462 -1.666; O -0.688 0.322 7.416; H -1.306 0.183 6.660; H -0.719 1.293 7.561; O -0.258 5.370 -2.563; H -0.209 4.520 -2.067; H -0.472 6.031 -1.889; O 3.574 4.626 5.293; H 3.512 5.301 5.984; H 2.739 4.103 5.377; O -0.724 3.140 7.364; H -0.642 3.818 8.051; H 0.057 3.256 6.764; O 1.429 0.402 5.583; H 0.752 0.295 6.292; H 0.935 0.217 4.755; O 0.870 -3.488 -4.390; H 0.616 -3.197 -3.487; H 0.722 -4.445 -4.381; O -0.454 3.117 3.328; H -0.358 3.683 2.523; H -0.337 2.197 3.031"}], "run_times": ["a search by a learned potential (OrbMol-v2, with a cheap continuum), with single points by B3LYP-D4 in C-PCM water in PySCF, 3 runs (2 to 11 atoms): 18 to 77 s each on 8 vCPUs (AMD EPYC).", "relaxation of the likeliest forms by B3LYP-D4 in C-PCM water, in PySCF, 6 runs (2 to 11 atoms): 17 to 118 s each on 4 vCPUs (AMD EPYC, Intel Xeon).", "a search by a learned potential (OrbMol-v2, with a cheap continuum), with single points and forces by B3LYP-D4 in C-PCM water in PySCF, 2 runs (11 atoms): 77 to 141 s each on 8 vCPUs (AMD EPYC).", "vibrations by B3LYP-D4 in C-PCM water, in PySCF, 6 runs (2 to 11 atoms): 5 to 215 s each on 4 vCPUs (AMD EPYC, Intel Xeon).", "def2-TZVPD single points in PySCF, in four functionals in SMD water, and in ωB97M-V also in C-PCM and a vacuum, 7 runs (2 to 11 atoms): 11 to 265 s each on 4 vCPUs (AMD EPYC, Intel Xeon).", "a search for forms with more bound waters by a learned potential (OrbMol-v2, with a cheap continuum), with single points by B3LYP-D4 in C-PCM water in PySCF, 2 runs (10 to 11 atoms): 23 to 27 s each on 8 vCPUs (AMD EPYC).", "a search of outer waters by a learned potential (OrbMol-v2, with a cheap continuum), 8 runs (38 to 47 atoms): 283 to 887 s each on 32 vCPUs (AMD EPYC, Intel Xeon).", "relaxation with outer waters by B3LYP-D4 in C-PCM water, in PySCF, 8 runs (38 to 47 atoms): 224 to 868 s each on 16 vCPUs (AMD EPYC, Intel Xeon).", "def2-TZVPD single points in PySCF, in three functionals in SMD water, 5 runs (41 to 47 atoms): 771 to 1,336 s each on 16 vCPUs (AMD EPYC, Intel Xeon).", "vibrations with outer waters by B3LYP-D4 in C-PCM water, in PySCF, 10 runs (38 to 47 atoms): 590 to 2,005 s each on 32 vCPUs (AMD EPYC, Intel Xeon).", "def2-TZVPD single points in PySCF, in three functionals in SMD water, 3 runs (38 atoms): 683 to 754 s each on 8 vCPUs (AMD EPYC).", "a search by a learned potential (OrbMol-v2, with a cheap continuum), with single points by B3LYP-D4 in C-PCM water in PySCF (10 atoms): 61 s on 16 vCPUs (AMD EPYC).", "a search by a learned potential (OrbMol-v2, with a cheap continuum), with single points and forces by B3LYP-D4 in C-PCM water in PySCF, 2 runs (10 atoms): 74 to 93 s each on 16 vCPUs (AMD EPYC, Intel Xeon)."]}